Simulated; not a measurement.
{"formula": "Sr3MgCoO6", "space_group": "C2/c", "property": "a calculation that gave no result", "of": {"calculation": "magnetocrystalline anisotropy", "settings": {"functional": "r2SCAN", "self-consistent": false}}, "method": {"name": "magnetocrystalline anisotropy, for the crystal as relaxed in r²SCAN+U (U = 2.3 eV on Co)", "program": "dft"}, "notes": ["The remaining notes are on the crystal's structure and ground state.", "The crystal's structure is within 0.1 Å of space group R-3c.", "In our tests on oxides, the gap in r²SCAN with a U missed measured ones by 0.5 eV on average, and was about as often too wide as too narrow.", "r²SCAN+U can choose the wrong magnetic order, or give one to a crystal that really has none.", "With a U, an order of the d orbitals can distort a crystal far more than it really does."], "caution": "The crystal's structure or ground state is in some doubt; see the notes after the results.", "structure": {"cell": {"a": 9.005, "b": 9.539, "c": 6.595, "beta": 94.61}, "sites": [["Sr", "4e", 0, 0.1153, 0.25], ["Sr", "8f", 0.1832, 0.4325, 0.3844], ["Mg", "4e", 0, 0.7488, 0.25], ["Co", "4c", 0.25, 0.25, 0], ["O", "8f", 0.0681, 0.3442, 0.038], ["O", "8f", 0.13, 0.0935, 0.9116], ["O", "8f", 0.223, 0.3138, 0.722]], "relaxed_in": "r²SCAN+U (U = 2.3 eV on Co)", "starting_structure": "a guess, made by putting other elements into another crystal's structure, and relaxing or resizing it with learned potentials"}, "ground_state": {"method": "r²SCAN+U", "program": "dft", "energy_above_hull_meV_per_atom": 0, "magnetic_order": "ferromagnetic", "kind_of_order_is_decided_in_this_method": false}, "notes_on_the_results": {"notes": ["The anisotropy is not settled, since second variation comes out unstable, and self-consistent runs alone aren't made for an order of so low a symmetry. The finest k-mesh has 54 points, with a smearing of 0.05 eV. An unstable response may be the method's fault, or the calculated collinear order may be no minimum.", "The remaining notes are on the crystal's structure and ground state.", "The crystal's relaxation began in space group R-3c with 22 atoms in the primitive cell, and didn't keep that symmetry.", "The magnetic order is undecided, since the lowest states are too close to rank with confidence.", "The gap depends on the order: in r²SCAN+U and on the same k-points, another state, with opposed spins and no net moment, has a gap that is 0.15 eV wider."]}, "run_times": {"this_calculation": ["r²SCAN single point with force-theorem magnetic anisotropy, stopped by an error, 3 runs (22 atoms, 45 k-points, spin-polarised): 54 to 79 s each on 16 vCPUs (AMD EPYC), summing to 3.4 min.", "r²SCAN single point, 2 runs (22 atoms, spin-polarised): 35 s (45 k-points) and 38 s (54 k-points) on 16 vCPUs (AMD EPYC).", "pymatgen, Ewald sums of magnetic dipoles: 1 s on 4 vCPUs (Intel Xeon).", "Together these used 73 vCPU-minutes."]}}